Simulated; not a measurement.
{"property": "core-level binding energies and their shifts (XPS)", "surface": "chlorinated α-Al₂O₃(0001), with 5.1 terminal Cl and 5.1 bridging OH per nm²", "species": "What this step leaves on the surface.", "step": "First ligand exchange, on chlorinated α-Al₂O₃(0001), with 5.1 terminal Cl and 5.1 bridging OH per nm²: SiH₃(NiPr₂) binds at O–H and loses NiPr₂ as HNiPr₂", "equation": "O–H* + SiH₃(NiPr₂) → O–SiH₃* + HNiPr₂", "notation": "A star marks what is bound to the surface. NiPr₂ is diisopropylamido.", "molecules": ["SiH₃(NiPr₂), (diisopropylamino)silane (DIPAS)", "HNiPr₂, diisopropylamine"], "structure_from": "r²SCAN+rVV10 in our DFT code relaxed it, after a search with a learned potential. In that functional the step's energy is +0.24 eV, where a negative one is downhill. That doesn't show that the step occurs, and the product may have lower forms.", "series": ["Core levels after a step on several surfaces: SiH₃(NiPr₂) binds at X–H and loses NiPr₂ as HNiPr₂, changing the surface"], "slab": "The slab was cut from the bulk crystal, with 4 Al–O₃–Al layers, of which the lowest is held. One HCl was split at each outer Al. Its back has the same ending, which is held too. Here its cell has 14 Cl, 56 Al, 84 O, 16 H and Si in all, on 1.37 nm², which makes 0.73 of the added species per nm².", "definition": "A binding energy is the energy that takes one electron out of that atom's core shell, with the other electrons relaxed and the nuclei held, as in the main line of an X-ray photoelectron spectrum (XPS). It counts from the clean face's vacuum level, with the substrate's own lines held where they are on the clean face, as spectra are aligned in practice. A measured spectrum counts from the sample's Fermi level, and so lies several eV lower, so it's the distances between the lines here, the substrate's included, that compare with one. A shift is this line less the other, so that a positive one is a higher binding energy. Its initial-state part is the change in the depth of the shell's Kohn–Sham level without a hole, and its final-state part is the rest, which is negative where the hole is better screened. Satellites, multiplets and vibrations are left out.", "method": "Plane-wave PAW DFT in VASP 6.6.1, in r²SCAN, HSE06 and PBEsol, all on that one structure, with a cutoff of 450 eV, real-space projectors, Gaussian smearing of 0.05 eV, the Γ point, and the Coulomb kernel cut off across the vacuum. The PAW files are Cl_GW, Al_GW, O, H and Si_GW. Each energy is the difference of two self-consistent total energies, with and without the hole (ΔSCF). The hole is spherical and has no spin, and the rest of the core is frozen. The runs have no spin. The electron leaves the slab. Our own classical correction turns the thin slab, with a hole in every cell, into a thick solid with one hole. It treats the hole as a charge in a layered dielectric (after Komsa and Pasquarello, Phys. Rev. Lett. 110, 095505, 2013), whose permittivity is the slab's own answer to a field in r²SCAN. With a hole the bands' fillings are held, with few or no empty bands, so VASP's warnings of too few bands and of their order are expected. The energy is minimised until a step gains under 3 meV, or for at most 16 steps (twice, if those still gain over 30), in PBEsol from the ground state's orbitals, and then in each other functional from the last one's. That aims at the state which grows out of the ground state, though where the hole pulls an empty level down, electrons can drift into it. Charges are Bader's, from critic2, and count the hole's own. They're only a rough guide to a shift, since a hole makes its atom's basin swell, and the border between two atoms of one element moves easily. So a species' gain of Bader electrons overstates what the hole draws from the slab, most of all where its atom is bonded to the surface. A bond here is a distance within about 0.4 Å of the sum of two covalent radii. For H that is 0.3 Å, so a line's fragment may be named without an H that bridges to the surface.", "scale": "The calculation gives only differences, so each functional is made to match one measured line of each element, which no shift depends on: Si 2p3/2 at 107.1 eV in SiH4 gas (our estimate from the 107.3 eV that Ozaki et al., 2016 give for Si 2p, which we take for the doublet's centre); O 1s at 539.9 eV in H2O gas (as given by Ozaki et al., 2016); Al 2p3/2 at 72.7 eV from the Fermi level in aluminium (as given by Preobrajenski et al., 2021), with HSE06 made to match r²SCAN on AlCl3 gas instead. ", "known_errors": "Our lab check was on OH, water and small molecules on oxides, half of them on TiO₂. r²SCAN missed 14 measured shifts between two lines of one element in one sample by 0.30 eV on average, or 11% of their mean size (HSE06 by 0.31 eV and PBEsol by 0.29 eV), and by 1.1 at most, and had the right sign in 14 of the 14 of 0.2 eV or more. It missed 4 distances between lines of unlike elements by 0.34 eV on average, or 0.16% (HSE06 by 0.26 eV and PBEsol by 0.53 eV), and by 0.5 at most. That met our own marks. It had no case like this one, with such a species on this sort of substrate, so these values' errors may be larger. The scale of Al is set in a metallic crystal, and carries over to other materials less well. On such scales r²SCAN's binding energies of gases were off from measurements by -0.1 to +0.1 eV for Sn, -1.2 to -0.3 eV for Ti, -1.1 to -0.3 eV for Cr, +0.3 to +0.4 eV for Fe and +0.2 to +0.9 eV for Co (at most 0.3%), and no other element was tested. A distance between such a line and another element's has that error too, and shifts between like compounds should be surer. On the molecules by which we chose the PAW files, r²SCAN's shifts differed on average from those of all-electron PySCF, whose whole core relaxes, by 0.18 eV for Si (7%; 6 molecules; 0.11 eV in the final-state part alone), 0.03 eV for O (2%; 8 molecules; 0.05 eV in the final-state part alone) and 0.15 eV for Al (6%; 6 molecules; 0.09 eV in the final-state part alone). In tests on a few insulators and semiconductors, a line moved by 0.03 eV on average and 0.16 at most with the holes twice as far apart, at the same coverage (21 holes, in PBEsol); by 0.03 eV on average and 0.10 at most with a thicker slab (9 holes, in PBEsol); by 0.01 eV on average and 0.08 at most with a finer k-mesh (15 holes, in PBEsol); by 0.03 eV on average and 0.13 at most with a cutoff of 600 eV and exact projectors (9 holes, in r²SCAN). Between our thin slabs of one compound, the distance of the substrate's own lines from each other varies by up to about 0.4 eV (0.7 in SrTiO₃). No shift of a surface species from a free molecule was checked against measurements, and such a one also has the error of the face's vacuum level. The lines are for this coverage, and include the field of the species in the other cells. In three PBEsol tests outside metals, a quarter of the coverage moved a line by 0.14 to 0.37 eV, or 14 to 27% of the species' change to the vacuum level. A line also depends on its structure: bonds 0.02 Å shorter moved one molecule's Hf 4f by 0.22 eV.", "substrate": {"about": "Its own lines are of a hole on one atom near the clean slab's middle, which is only 6 Å under its outermost atoms, moved by their initial-state shifts to the mean of that element's atoms there.", "binding_energy_eV": {"Al 2p3/2": {"r²SCAN": 81.35, "HSE06": 81.29, "PBEsol": 80.93}, "O 1s": {"r²SCAN": 538.12, "HSE06": 538.08, "PBEsol": 538.04}}, "electronic_permittivity_in_the_slab's_middle_in_r²SCAN": 3.1, "change_of_the_vacuum_level_from_the_clean_face's_in_r²SCAN_eV": 0.02}, "lines": [{"line": "Si 2p3/2", "atom": "Si1", "which_is": "Si in SiH3, bonded to 3 H, and to 3 O of the surface", "atoms_like_it_with_itself": 1, "bond_lengths_ang": {"H": [1.5, 1.51, 1.54], "surface O": [1.87, 1.92, 1.93]}, "height_over_the_clean_face's_outermost_heavy_atom_ang": -1.5, "binding_energy_eV": {"r²SCAN": 108.4, "HSE06": 108.48, "PBEsol": 108.1}, "shifts": [{"from": "free SiH3(NiPr2)'s Si bonded to 3 H and N", "eV": {"r²SCAN": 1.99, "HSE06": 2.04, "PBEsol": 1.72}, "initial-state_part_in_r²SCAN_eV": 3.32, "final-state_part_in_r²SCAN_eV": -1.33}], "in_r²SCAN": {"bader_charge_without_and_with_the_hole_e": [2.91, 2.31], "species'_gain_of_bader_electrons_with_the_hole": 0.58, "correction_for_the_hole's_images_already_included_eV": 2.54}}, {"line": "O 1s", "atom": "O2", "which_is": "surface O bonded to 3 Al, and to Si of the species", "atoms_like_it_with_itself": 3, "bond_lengths_ang": {"Al": [1.87, 1.9, 2.01], "species Si": [1.87]}, "height_over_the_clean_face's_outermost_heavy_atom_ang": -2.7, "binding_energy_eV": {"r²SCAN": 538.72, "HSE06": 538.67, "PBEsol": 538.62}, "shifts": [{"from": "the substrate's own line", "eV": {"r²SCAN": 0.59, "HSE06": 0.6, "PBEsol": 0.58}, "initial-state_part_in_r²SCAN_eV": 0.69, "final-state_part_in_r²SCAN_eV": -0.1}], "in_r²SCAN": {"bader_charge_without_and_with_the_hole_e": [-1.69, -0.99], "range_of_the_like_atoms'_initial-state_shifts_from_this_one_eV": [-0.01, 0.17], "correction_for_the_hole's_images_already_included_eV": 2.48}}], "agreement_of_the_functionals": {"shifts_whose_sign_they_agree_on": 2, "shifts_whose_sign_they_disagree_on": 0, "their_mean_span": "0.17 eV, or 13% of the shifts' mean size"}, "clean_face's_top_atoms'_binding_energies_in_r²SCAN_eV": ["O bonded to H and 3 Al, 2.6 Å deep: 540.58", "O bonded to 3 Al, 2.8 Å deep: 537.76"], "structure": {"about": "In Å, with z along the outward normal. The atoms with lines are numbered, and the rest of the species and the slab's nearest atoms follow.", "cell_ang": [[12.576, 0.0, 0.0], [-6.288, 10.891, 0.0], [0.0, 0.0, 23.0]], "atoms": ["Si1 0.00 0.00 0.00", "O2 1.31 -0.42 -1.27", "H -1.20 0.41 0.79", "H 0.23 -1.38 0.65", "H 1.07 0.76 0.75", "Al 2.70 0.62 -0.57", "Al -0.79 -2.55 -0.43", "Al 1.73 -2.06 -2.13", "O -1.12 -0.92 -1.25", "O -0.32 1.46 -1.22", "Al -0.07 0.02 -2.66", "Al -1.79 2.25 -0.50", "Cl -1.54 -3.14 1.48", "Cl 3.64 1.12 1.31", "O 0.32 -1.55 -3.46", "O 0.59 -3.15 -1.29", "O 2.76 -1.06 -3.43", "O -3.08 1.06 -1.04", "Cl -1.50 3.01 1.45", "O 1.06 1.20 -3.47", "H -3.69 0.91 -0.29", "O 2.35 2.16 -1.34", "O 4.12 -0.05 -1.37", "O 3.28 -2.50 -1.34", "Al 0.84 2.59 -2.16", "Al 2.62 0.58 -4.26", "Al -2.73 -0.51 -2.13", "Al 4.33 -1.49 -2.52"]}, "run_times": ["the ground state of a slab in VASP, in PBEsol and then r²SCAN and then HSE06, with its answer to a field (171 atoms): 2,871 s on 16 vCPUs (Intel Xeon).", "a core hole of a slab in VASP, in PBEsol and then r²SCAN and then HSE06, 2 runs (171 atoms): 1,146 to 1,330 s each on 16 vCPUs (Intel Xeon)."]}